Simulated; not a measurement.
{"formula": "Mg2Zr5O12", "space_group": "P-1", "property": "band gap", "method": {"name": "HSE06, without phonons or spin–orbit coupling, but for the values that name the coupling", "program": "dft"}, "notes": ["HSE06's band edges were sought on its k-mesh, at points where the ground state's bands lie at or near their edges, and where its own levels pointed to a narrower gap. So a place that symmetry doesn't fix is usually taken from those bands, and is only rough.", "Coordinates of k are in the reciprocal axes of the conventional cell."], "structure": {"cell": {"a": 6.071, "b": 6.171, "c": 12.417, "alpha": 99.52, "beta": 99.45, "gamma": 98.89}, "sites": [["Mg", "2i", 0.0965, 0.1372, 0.4097], ["Mg", "2i", 0.3614, 0.6789, 0.9538], ["Zr", "2i", 0.1135, 0.1457, 0.9116], ["Zr", "2i", 0.1784, 0.3908, 0.6808], ["Zr", "2i", 0.2011, 0.3858, 0.1798], ["Zr", "2i", 0.3646, 0.6998, 0.4491], ["Zr", "2i", 0.4868, 0.9929, 0.7523], ["O", "2i", 0.0529, 0.413, 0.8356], ["O", "2i", 0.0727, 0.8129, 0.4594], ["O", "2i", 0.0786, 0.8197, 0.9565], ["O", "2i", 0.0868, 0.4187, 0.3397], ["O", "2i", 0.1635, 0.064, 0.7106], ["O", "2i", 0.189, 0.0531, 0.1909], ["O", "2i", 0.3136, 0.421, 0.039], ["O", "2i", 0.3278, 0.4511, 0.5473], ["O", "2i", 0.4101, 0.674, 0.7813], ["O", "2i", 0.4265, 0.6816, 0.2847], ["O", "2i", 0.4347, 0.0829, 0.4101], ["O", "2i", 0.441, 0.1098, 0.9092]], "relaxed_in": "r²SCAN", "starting_structure": "a calculated one from the Materials Project"}, "values": {"band_gap_eV": 5.7, "gap_type": "indirect, but nearly direct", "valence_top_at": "near k = (−0.28, 0.41, 0.18)", "conduction_bottom_at": "Γ", "least_direct_gap_eV": 5.72, "least_direct_gap_at": "Γ", "band_gap_with_spin_orbit_eV": 5.7}, "ground_state": {"method": "r²SCAN", "program": "dft", "energy_above_hull_meV_per_atom": 44, "band_gap_eV": 4.57, "magnetic_order": "none"}, "notes_on_the_results": {"notes": ["Spin–orbit coupling doesn't change the gap in r²SCAN on this structure, and so is taken not to change HSE06's."], "on_the_method": {"known_error": "In our tests on crystals other than halides to which it gave 4 to 6 eV, HSE06 missed 14 measured band gaps by 0.4 eV on average, nearly always too narrow, and 28 edges of absorption by as much, either way."}}, "run_times": {"this_property": ["HSE06 single point with band energies (38 atoms, 18 k-points, bands at 8 k-points): 70 s on 16 vCPUs (Intel Xeon).", "r²SCAN+SOC single point with band energies (38 atoms, 24 k-points, with a search for the band edges over many further k-points): 46 s on 16 vCPUs (AMD EPYC).", "Together these used 31 vCPU-minutes.", "Of these, the runs added for a study of the band edges with spin–orbit coupling (methods run: r²SCAN+SOC) used 12 vCPU-minutes.", "A calculation may also rest on runs that weren't added for it."]}}